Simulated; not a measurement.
{"film": "organosilicate glass (SiCOH) with one methyl group to each Si", "gas": "H₂S", "bond": "Si–CH₃", "reaction": "Si–CH₃ + H₂S → Si–SH + CH₄", "method": "Plane-wave PAW DFT in VASP 6.6.1, at Γ, in fixed periodic cells with one molecule and no spin. The learned potential PET-MAD, with D3(BJ), proposed paths from each bond's roomiest sides, chose the bonds that DFT repeats, and chose the optimiser's steps. r²SCAN+rVV10 converged every minimum and saddle on its own forces at 400 eV, and relaxed down both sides of each saddle. Vibrations, and the energies that an outcome or a doubt quotes, are also at those settings. The other energies are single points at those structures, at 600 eV and with harder PAW datasets for most non-metals, in r²SCAN+rVV10, r²SCAN, rev-vdW-DF2 and PBE0-D3(BJ), of which the last three may prefer other structures. The top and the products were also tried as a triplet and with opposed spins, in r²SCAN+rVV10.", "cells": "The film is modelled by 5 periodic cells, with no surface, which were chosen from 12 for a low energy and a wide gap. Each was built from chosen groups, with no dangling bond, by Wooten, Winer and Weaire's bond switching on our own rough springs, at a chosen 1.3 g/cm³, so its chemistry is assumed, and a deposited film has more defects. The learned potential PET-MAD-S 1.6 then relaxed each, with or without a brief anneal, and kept whichever of 70 or more local disturbances lowered it, and r²SCAN+rVV10 relaxed it to zero stress. This record uses 3 of them, with their atoms relaxed again in VASP.", "atoms_in_a_cell": {"Si": 22, "C": 22, "O": 33, "H": 66}, "check_against_measurements": "These reactions missed our check against the literature, which is thin, and covers only H₂O and H₂ at Si–O, Ge–O, Si–Si and Si–N. With zero-point energies, r²SCAN+rVV10's lowest energies of reaction were 0.5 to 1.6 eV under four measured enthalpies, in silica, a sodium silicate and amorphous silicon, with one sign right. That mean error of 1.1 eV, or 530% of their size, misses both our first mark of 35% and the looser 0.3 eV that replaced it. Looking afterwards, we found each measured value between our lowest and typical ones, so these quickly made cells' most strained bonds are probably weaker than those that such measurements see. Only two of three measured orders were right, as H₂ came out harder to free from silicon than from its nitride. Two barriers met their mark of 25% on average, which says little: H₂'s release from silicon was 36% too high, and SiO₂'s typical barrier for H₂O matched a value that a model only extrapolates from the growth of cracks.", "known_errors": "In 14 such reactions of small molecules, all four functionals put the top too low against CCSD(T), by 0.16 to 0.23 eV on average (12 to 18%). So their agreement doesn't bound the error, and a rate may be 10³ to 10⁴ times too high at 25 °C, though tunnelling would raise the true one. Their energies of reaction were 0.03 to 0.05 eV off (4 to 8%). At 26 bonds in films, none of them a sulphide or selenide, our second DFT code agreed in r²SCAN+rVV10 to about 0.01 eV (1 to 2%). So did a 2×2×2 mesh, but for In₂O₃ and silicon's Si–Si, where it was 0.05 to 0.08 eV higher (3 to 13%). The search can miss the molecule's lowest pose near a bond, which leaves a barrier too low. The rest is by the learned potential. In a cell twice as wide, tops moved by 0.05 eV on average (3%) and products by 0.08 eV (13%), mostly down. The choice of random bonds leaves a typical value unsure by about 0.2 eV (11% of a top, and 27% of an energy of reaction), and a lowest value depends on these cells' few most strained bonds. In eight cases of silicon's compounds with no metal, a search with twice the effort moved no lowest or median top or energy of reaction by over 0.07 eV (7% of their mean size).", "definitions": "The molecule H–Y splits across one of the film's bonds M–X, to give M–Y and X–H. Here M is Si, X is C, and Y is the molecule's S. Energies over the free gas include the strain of making room in a cell of fixed volume, which a surface would spare, and which can outweigh the bonds' own energies in a dense film or for a large molecule. The molecule reacts alone, inside the film. A second molecule, a surface, a charge or a radical can lower the barrier greatly. Other reactions, as where H goes to an atom that isn't bonded to M, weren't searched, and may be easier or end lower. These products too may lie lower once they have moved further apart. The top is the path's highest saddle, and the barrier counts from the lowest minimum found before it, which is usually the intact molecule near the bond or bound to M. Its way through the film to that minimum isn't included, and may be the slower step. The potential also proposed other forms of the molecule and of the products near the path's two ends, and the ways between those and the path weren't followed. The energy of reaction is that of the products' lowest form found, with the molecule that leaves taken to the gas. Where the film relaxed lower once the gas was taken away, energies count from that. Rates are for one bond, by harmonic transition-state theory, with no tunnelling or back reaction. Only the molecule, M, X and X's own H vibrate, none more softly than 60 cm⁻¹. A prefactor goes with the barrier as given, and so holds the zero-point term. The rate at 1 bar is the rate once there times the chance that a molecule is there, in equilibrium with an ideal gas, and free energies have each gas at 1 bar. The film needn't last at these temperatures.", "search": "The cells have 66 such bonds. The potential searched 24 at random, and 24 more whose tops or products were their cell's lowest in a quicker look at the rest. At the random ones it found a saddle at 24. Those counts aren't DFT's.", "summary_eV": {"the lowest top over the free gas": {"r²SCAN+rVV10": 1.82, "r²SCAN": 2.12, "rev-vdW-DF2": 1.78, "PBE0-D3(BJ)": 1.86}, "the barrier at the bond with the lowest top": {"r²SCAN+rVV10": 2.18, "r²SCAN": 2.19, "rev-vdW-DF2": 2.12, "PBE0-D3(BJ)": 2.23}, "the lowest energy of reaction": {"r²SCAN+rVV10": -0.81, "r²SCAN": -0.77, "rev-vdW-DF2": -0.78, "PBE0-D3(BJ)": -0.8}, "a typical top over the free gas": {"r²SCAN+rVV10": 2.3, "r²SCAN": 2.59, "rev-vdW-DF2": 2.31, "PBE0-D3(BJ)": 2.36, "note": "It's over 3 bonds."}, "a typical barrier": {"r²SCAN+rVV10": 2.55, "r²SCAN": 2.56, "rev-vdW-DF2": 2.51, "PBE0-D3(BJ)": 2.62, "note": "It's over 3 bonds."}, "a typical energy of reaction": {"r²SCAN+rVV10": -0.68, "r²SCAN": -0.65, "rev-vdW-DF2": -0.65, "PBE0-D3(BJ)": -0.69, "note": "It's over 3 bonds."}}, "methods_agree_on": {"the sign of the lowest energy of reaction": true, "the sign of a typical energy of reaction": true, "the order of the bonds' tops": true, "the order of their energies of reaction": true}, "bonds": [{"cell": 1, "atoms_M_and_X": [5, 23], "chosen_for": "being typical", "outcome": "The path has one saddle.", "over_the_free_gas_and_the_bare_film_eV": {"before the top": {"r²SCAN+rVV10": -0.06, "r²SCAN": 0.21, "rev-vdW-DF2": 0.02, "PBE0-D3(BJ)": -0.08}, "top": {"r²SCAN+rVV10": 2.37, "r²SCAN": 2.65, "rev-vdW-DF2": 2.39, "PBE0-D3(BJ)": 2.39}, "products": {"r²SCAN+rVV10": -0.67, "r²SCAN": -0.63, "rev-vdW-DF2": -0.64, "PBE0-D3(BJ)": -0.68}}, "barrier_eV": {"r²SCAN+rVV10": 2.43, "r²SCAN": 2.44, "rev-vdW-DF2": 2.37, "PBE0-D3(BJ)": 2.47}, "r²SCAN+rVV10": {"zero-point_energies_to_add_eV": {"before the top": 0.06, "top": 0.04, "products": 0.07}, "top's_imaginary_wavenumber_with_the_rest_of_the_film_held_per_cm": 395, "bare_film": {"M's_neighbours_Å": "O 1.63, O 1.63, O 1.63, C 1.84", "X's_neighbours_Å": "H 1.09, H 1.09, H 1.09, Si 1.84", "angles_at_X_from_M_degrees": [111, 111, 111], "distances_Å": {"M–X": 1.84}, "Bader_charges": {"M": 3.16, "X": -0.75}, "gap_at_Γ_eV": {"r²SCAN+rVV10": 5.91, "PBE0-D3(BJ)": 7.65}}, "before the top": {"distances_Å": {"M–X": 1.85, "M–Y": 3.86, "Y–H": 1.34, "X–H": 2.87}, "Bader_charges": {"M": 3.15, "X": -0.75, "Y": 0.04, "H": -0.04}, "Y's_neighbours_Å": "H 1.34, H 1.35", "gap_at_Γ_eV": {"r²SCAN+rVV10": 5.07, "PBE0-D3(BJ)": 6.74}}, "top": {"distances_Å": {"M–X": 2.18, "M–Y": 2.61, "Y–H": 1.91, "X–H": 1.23}, "Bader_charges": {"M": 3.14, "X": -0.5, "Y": -0.48, "H": 0.1}, "gap_at_Γ_eV": {"r²SCAN+rVV10": 4.29, "PBE0-D3(BJ)": 5.89}}, "products": {"distances_Å": {"M–Y": 2.12}, "Bader_charges": {"M": 3.14, "Y": -0.7}, "Y's_neighbours_Å": "H 1.35, Si 2.12", "gap_at_Γ_eV": {"r²SCAN+rVV10": 5.1, "PBE0-D3(BJ)": 6.76}}, "atoms_about_M_at_the_top_Å": "Si(M) 0.00 0.00 0.00; O -0.83 -0.15 -1.36; O 0.75 1.28 0.62; O -1.18 -0.24 1.14; H(H) 1.26 -1.21 -0.23; C(X) 0.91 -1.83 0.77; H 0.89 -1.37 1.76; H 0.09 -2.53 0.63; S(Y) 1.98 -0.20 -1.69; H 1.86 -2.36 0.67; H 2.99 0.16 -0.88; H 0.86 -2.87 -2.66; H 0.74 -1.56 -3.81; H 2.98 2.57 -1.60; H 3.98 -1.86 0.06; H 2.64 -2.01 3.07; H 3.32 -0.91 -4.02", "rates": {"25 °C": {"log10_prefactor_per_s": 12.1, "log10_rate_once_there_per_s": -29.0, "log10_rate_at_1_bar_per_s": -35.9, "its_range_over_the_methods": [-40.7, -35.9], "free_energy_of_reaction_eV": -0.54}, "400 °C": {"log10_prefactor_per_s": 11.7, "log10_rate_once_there_per_s": -6.4, "log10_rate_at_1_bar_per_s": -13.2, "its_range_over_the_methods": [-15.3, -13.2], "free_energy_of_reaction_eV": -0.46}, "900 °C": {"log10_prefactor_per_s": 11.6, "log10_rate_once_there_per_s": 1.2, "log10_rate_at_1_bar_per_s": -5.3, "its_range_over_the_methods": [-6.5, -5.3], "free_energy_of_reaction_eV": -0.34}}}}, {"cell": 1, "atoms_M_and_X": [13, 32], "chosen_for": "being typical", "outcome": "The path has one saddle.", "over_the_free_gas_and_the_bare_film_eV": {"before the top": {"r²SCAN+rVV10": -0.26, "r²SCAN": 0.0, "rev-vdW-DF2": -0.21, "PBE0-D3(BJ)": -0.27}, "top": {"r²SCAN+rVV10": 2.31, "r²SCAN": 2.58, "rev-vdW-DF2": 2.32, "PBE0-D3(BJ)": 2.37}, "products": {"r²SCAN+rVV10": -0.66, "r²SCAN": -0.62, "rev-vdW-DF2": -0.62, "PBE0-D3(BJ)": -0.66}}, "barrier_eV": {"r²SCAN+rVV10": 2.57, "r²SCAN": 2.58, "rev-vdW-DF2": 2.53, "PBE0-D3(BJ)": 2.64}, "r²SCAN+rVV10": {"zero-point_energies_to_add_eV": {"before the top": 0.06, "top": 0.02, "products": 0.07}, "top's_imaginary_wavenumber_with_the_rest_of_the_film_held_per_cm": 588, "bare_film": {"M's_neighbours_Å": "O 1.62, O 1.63, O 1.63, C 1.84", "X's_neighbours_Å": "H 1.09, H 1.10, H 1.10, Si 1.84", "angles_at_X_from_M_degrees": [111, 111, 111], "distances_Å": {"M–X": 1.84}, "Bader_charges": {"M": 3.16, "X": -0.74}, "gap_at_Γ_eV": {"r²SCAN+rVV10": 5.91, "PBE0-D3(BJ)": 7.65}}, "before the top": {"distances_Å": {"M–X": 1.84, "M–Y": 4.57, "Y–H": 1.35, "X–H": 4.41}, "Bader_charges": {"M": 3.16, "X": -0.72, "Y": 0.02, "H": 0.03}, "Y's_neighbours_Å": "H 1.34, H 1.35", "gap_at_Γ_eV": {"r²SCAN+rVV10": 5.11, "PBE0-D3(BJ)": 6.79}}, "top": {"distances_Å": {"M–X": 2.17, "M–Y": 2.61, "Y–H": 1.84, "X–H": 1.26}, "Bader_charges": {"M": 3.14, "X": -0.53, "Y": -0.46, "H": 0.11}, "gap_at_Γ_eV": {"r²SCAN+rVV10": 4.4, "PBE0-D3(BJ)": 6.01}}, "products": {"distances_Å": {"M–Y": 2.12}, "Bader_charges": {"M": 3.14, "Y": -0.66}, "Y's_neighbours_Å": "H 1.35, Si 2.12", "gap_at_Γ_eV": {"r²SCAN+rVV10": 5.39, "PBE0-D3(BJ)": 7.07}}, "atoms_about_M_at_the_top_Å": "Si(M) 0.00 0.00 0.00; O 0.00 -0.03 -1.61; O -1.31 0.19 0.92; O 0.78 1.41 0.35; H(H) 0.72 -1.53 0.49; C(X) 1.83 -0.96 0.66; H 2.36 -0.39 -0.10; S(Y) -0.79 -2.48 0.05; H 1.96 -0.54 1.66; H 2.22 -1.98 0.65; H -0.08 -2.94 -0.99; H -3.50 -1.37 -0.53; H 3.69 0.68 1.86; H 1.72 -2.86 2.92; H -2.58 -3.57 -2.02; H 0.41 -4.73 1.56", "rates": {"25 °C": {"log10_prefactor_per_s": 12.7, "log10_rate_once_there_per_s": -30.7, "log10_rate_at_1_bar_per_s": -34.5, "its_range_over_the_methods": [-39.1, -34.5], "free_energy_of_reaction_eV": -0.54}, "400 °C": {"log10_prefactor_per_s": 12.2, "log10_rate_once_there_per_s": -7.0, "log10_rate_at_1_bar_per_s": -12.5, "its_range_over_the_methods": [-14.6, -12.5], "free_energy_of_reaction_eV": -0.48}, "900 °C": {"log10_prefactor_per_s": 12.1, "log10_rate_once_there_per_s": 1.0, "log10_rate_at_1_bar_per_s": -4.8, "its_range_over_the_methods": [-6.0, -4.8], "free_energy_of_reaction_eV": -0.39}}}}, {"cell": 1, "atoms_M_and_X": [21, 33], "chosen_for": "being typical", "outcome": "The path has one saddle. The barrier counts from another minimum of the molecule's, which lies 0.27 eV under the path's start.", "over_the_free_gas_and_the_bare_film_eV": {"before the top": {"r²SCAN+rVV10": -0.43, "r²SCAN": -0.14, "rev-vdW-DF2": -0.39, "PBE0-D3(BJ)": -0.44}, "top": {"r²SCAN+rVV10": 2.22, "r²SCAN": 2.54, "rev-vdW-DF2": 2.23, "PBE0-D3(BJ)": 2.32}, "products": {"r²SCAN+rVV10": -0.72, "r²SCAN": -0.68, "rev-vdW-DF2": -0.69, "PBE0-D3(BJ)": -0.73}}, "barrier_eV": {"r²SCAN+rVV10": 2.65, "r²SCAN": 2.68, "rev-vdW-DF2": 2.62, "PBE0-D3(BJ)": 2.76}, "r²SCAN+rVV10": {"zero-point_energies_to_add_eV": {"before the top": 0.06, "top": 0.03, "products": 0.07}, "top's_imaginary_wavenumber_with_the_rest_of_the_film_held_per_cm": 362, "bare_film": {"M's_neighbours_Å": "O 1.62, O 1.63, O 1.63, C 1.85", "X's_neighbours_Å": "H 1.09, H 1.09, H 1.10, Si 1.85", "angles_at_X_from_M_degrees": [110, 111, 112], "distances_Å": {"M–X": 1.85}, "Bader_charges": {"M": 3.16, "X": -0.76}, "gap_at_Γ_eV": {"r²SCAN+rVV10": 5.91, "PBE0-D3(BJ)": 7.65}}, "before the top": {"distances_Å": {"M–X": 1.84, "M–Y": 4.88, "Y–H": 1.35, "X–H": 3.44}, "Bader_charges": {"M": 3.15, "X": -0.76, "Y": 0.03, "H": -0.01}, "Y's_neighbours_Å": "H 1.34, H 1.35", "gap_at_Γ_eV": {"r²SCAN+rVV10": 5.01, "PBE0-D3(BJ)": 6.65}}, "top": {"distances_Å": {"M–X": 2.21, "M–Y": 2.74, "Y–H": 1.95, "X–H": 1.22}, "Bader_charges": {"M": 3.15, "X": -0.48, "Y": -0.49, "H": 0.06}, "gap_at_Γ_eV": {"r²SCAN+rVV10": 3.98, "PBE0-D3(BJ)": 5.54}}, "products": {"distances_Å": {"M–Y": 2.13}, "Bader_charges": {"M": 3.14, "Y": -0.69}, "Y's_neighbours_Å": "H 1.35, Si 2.13", "gap_at_Γ_eV": {"r²SCAN+rVV10": 5.26, "PBE0-D3(BJ)": 6.91}}, "atoms_about_M_at_the_top_Å": "Si(M) 0.00 0.00 0.00; O 0.30 -1.32 0.85; O 0.03 0.01 -1.61; O -1.54 0.36 0.36; H(H) 1.27 1.19 0.37; C(X) 0.52 1.87 1.06; H 0.10 1.43 1.97; H -0.18 2.51 0.53; S(Y) 2.71 0.13 -0.41; H 1.41 2.43 1.34; H 3.18 0.21 0.85; H -1.11 3.18 2.66; H 3.54 -1.99 1.45; H 3.56 2.62 -0.54; H 4.73 -1.97 -0.71", "rates": {"25 °C": {"log10_prefactor_per_s": 12.4, "log10_rate_once_there_per_s": -32.4, "log10_rate_at_1_bar_per_s": -33.3, "its_range_over_the_methods": [-38.6, -33.3], "free_energy_of_reaction_eV": -0.61}, "400 °C": {"log10_prefactor_per_s": 12.1, "log10_rate_once_there_per_s": -7.8, "log10_rate_at_1_bar_per_s": -11.9, "its_range_over_the_methods": [-14.3, -11.9], "free_energy_of_reaction_eV": -0.56}, "900 °C": {"log10_prefactor_per_s": 12.0, "log10_rate_once_there_per_s": 0.6, "log10_rate_at_1_bar_per_s": -4.4, "its_range_over_the_methods": [-5.8, -4.4], "free_energy_of_reaction_eV": -0.49}}}}, {"cell": 2, "atoms_M_and_X": [8, 30], "chosen_for": "low products", "outcome": "The path has one saddle. The barrier counts from another minimum of the molecule's, which lies 0.32 eV under the path's start.", "over_the_free_gas_and_the_bare_film_eV": {"before the top": {"r²SCAN+rVV10": -0.25, "r²SCAN": 0.05, "rev-vdW-DF2": -0.15, "PBE0-D3(BJ)": -0.25}, "top": {"r²SCAN+rVV10": 1.98, "r²SCAN": 2.29, "rev-vdW-DF2": 1.96, "PBE0-D3(BJ)": 2.08}, "products": {"r²SCAN+rVV10": -0.81, "r²SCAN": -0.77, "rev-vdW-DF2": -0.78, "PBE0-D3(BJ)": -0.8}}, "barrier_eV": {"r²SCAN+rVV10": 2.23, "r²SCAN": 2.24, "rev-vdW-DF2": 2.11, "PBE0-D3(BJ)": 2.32}, "r²SCAN+rVV10": {"zero-point_energies_to_add_eV": {"before the top": 0.08, "top": 0.0, "products": 0.08}, "top's_imaginary_wavenumber_with_the_rest_of_the_film_held_per_cm": 864, "bare_film": {"M's_neighbours_Å": "O 1.64, O 1.64, C 1.85, C 1.85", "X's_neighbours_Å": "H 1.09, H 1.10, H 1.10, Si 1.85", "angles_at_X_from_M_degrees": [111, 111, 112], "distances_Å": {"M–X": 1.85}, "Bader_charges": {"M": 3.04, "X": -0.73}, "gap_at_Γ_eV": {"r²SCAN+rVV10": 5.89, "PBE0-D3(BJ)": 7.66}}, "before the top": {"distances_Å": {"M–X": 1.85, "M–Y": 4.94, "Y–H": 1.34, "X–H": 5.01}, "Bader_charges": {"M": 3.04, "X": -0.75, "Y": 0.0, "H": 0.0}, "Y's_neighbours_Å": "H 1.34, H 1.34", "gap_at_Γ_eV": {"r²SCAN+rVV10": 5.1, "PBE0-D3(BJ)": 6.78}}, "top": {"distances_Å": {"M–X": 2.21, "M–Y": 2.85, "Y–H": 1.79, "X–H": 1.31}, "Bader_charges": {"M": 2.99, "X": -0.51, "Y": -0.45, "H": 0.08}, "gap_at_Γ_eV": {"r²SCAN+rVV10": 4.28, "PBE0-D3(BJ)": 5.86}}, "products": {"distances_Å": {"M–Y": 2.15}, "Bader_charges": {"M": 3.01, "Y": -0.72}, "Y's_neighbours_Å": "H 1.35, Si 2.15", "gap_at_Γ_eV": {"r²SCAN+rVV10": 5.29, "PBE0-D3(BJ)": 6.97}}, "atoms_about_M_at_the_top_Å": "Si(M) 0.00 0.00 0.00; O -1.00 -0.63 -1.12; O 0.33 -1.34 0.87; H(H) -0.82 1.24 1.00; C 1.43 0.87 -0.77; C(X) 0.09 1.08 1.92; H 1.02 0.51 2.07; H 1.88 0.24 -1.54; H 1.10 1.79 -1.26; H 2.20 1.13 -0.05; S(Y) -1.96 2.06 -0.10; H 0.32 2.15 1.91; H -0.60 0.84 2.73; H -2.85 1.07 -0.25; H -2.73 4.50 -1.52", "rates": {"25 °C": {"log10_prefactor_per_s": 13.8, "log10_rate_once_there_per_s": -23.9, "log10_rate_at_1_bar_per_s": -28.6, "its_range_over_the_methods": [-33.8, -28.1], "free_energy_of_reaction_eV": -0.68}, "400 °C": {"log10_prefactor_per_s": 13.2, "log10_rate_once_there_per_s": -3.5, "log10_rate_at_1_bar_per_s": -9.7, "its_range_over_the_methods": [-12.0, -9.5], "free_energy_of_reaction_eV": -0.61}, "900 °C": {"log10_prefactor_per_s": 13.0, "log10_rate_once_there_per_s": 3.4, "log10_rate_at_1_bar_per_s": -3.1, "its_range_over_the_methods": [-4.4, -3.0], "free_energy_of_reaction_eV": -0.5}}}}, {"cell": 2, "atoms_M_and_X": [8, 32], "chosen_for": "a low top", "outcome": "The path has one saddle.", "over_the_free_gas_and_the_bare_film_eV": {"before the top": {"r²SCAN+rVV10": -0.36, "r²SCAN": -0.08, "rev-vdW-DF2": -0.34, "PBE0-D3(BJ)": -0.37}, "top": {"r²SCAN+rVV10": 1.82, "r²SCAN": 2.12, "rev-vdW-DF2": 1.78, "PBE0-D3(BJ)": 1.86}, "products": {"r²SCAN+rVV10": -0.71, "r²SCAN": -0.67, "rev-vdW-DF2": -0.67, "PBE0-D3(BJ)": -0.71}}, "barrier_eV": {"r²SCAN+rVV10": 2.18, "r²SCAN": 2.19, "rev-vdW-DF2": 2.12, "PBE0-D3(BJ)": 2.23}, "r²SCAN+rVV10": {"zero-point_energies_to_add_eV": {"before the top": 0.06, "top": 0.02, "products": 0.07}, "top's_imaginary_wavenumber_with_the_rest_of_the_film_held_per_cm": 450, "bare_film": {"M's_neighbours_Å": "O 1.64, O 1.64, C 1.85, C 1.85", "X's_neighbours_Å": "H 1.10, H 1.10, H 1.10, Si 1.85", "angles_at_X_from_M_degrees": [111, 111, 113], "distances_Å": {"M–X": 1.85}, "Bader_charges": {"M": 3.04, "X": -0.73}, "gap_at_Γ_eV": {"r²SCAN+rVV10": 5.89, "PBE0-D3(BJ)": 7.66}}, "before the top": {"distances_Å": {"M–X": 1.85, "M–Y": 4.02, "Y–H": 1.34, "X–H": 3.31}, "Bader_charges": {"M": 3.04, "X": -0.76, "Y": 0.06, "H": -0.02}, "Y's_neighbours_Å": "H 1.34, H 1.34", "gap_at_Γ_eV": {"r²SCAN+rVV10": 5.38, "PBE0-D3(BJ)": 7.08}}, "top": {"distances_Å": {"M–X": 2.18, "M–Y": 2.64, "Y–H": 1.88, "X–H": 1.24}, "Bader_charges": {"M": 2.97, "X": -0.51, "Y": -0.46, "H": 0.15}, "gap_at_Γ_eV": {"r²SCAN+rVV10": 4.28, "PBE0-D3(BJ)": 5.89}}, "products": {"distances_Å": {"M–Y": 2.13}, "Bader_charges": {"M": 3.02, "Y": -0.67}, "Y's_neighbours_Å": "H 1.34, Si 2.13", "gap_at_Γ_eV": {"r²SCAN+rVV10": 5.25, "PBE0-D3(BJ)": 6.92}}, "atoms_about_M_at_the_top_Å": "Si(M) 0.00 0.00 0.00; O 0.45 -1.32 0.84; O -0.60 -0.70 -1.37; H(H) 1.59 0.84 0.03; C -1.38 1.16 0.45; C(X) 1.67 0.71 -1.20; H -1.57 1.10 1.52; H -2.28 0.92 -0.13; H -1.09 2.20 0.24; H 1.83 -0.26 -1.67; H 1.08 1.39 -1.81; S(Y) 1.39 1.26 1.86; H 2.66 1.19 -1.06; H 1.06 2.51 1.48; H 2.75 -1.55 0.49; H 0.48 0.84 -3.87; H 3.91 -0.29 0.89; H 4.09 1.44 2.98", "rates": {"25 °C": {"log10_prefactor_per_s": 12.6, "log10_rate_once_there_per_s": -24.2, "log10_rate_at_1_bar_per_s": -26.3, "its_range_over_the_methods": [-31.4, -25.7], "free_energy_of_reaction_eV": -0.59}, "400 °C": {"log10_prefactor_per_s": 12.1, "log10_rate_once_there_per_s": -4.2, "log10_rate_at_1_bar_per_s": -8.9, "its_range_over_the_methods": [-11.1, -8.6], "free_energy_of_reaction_eV": -0.54}, "900 °C": {"log10_prefactor_per_s": 12.0, "log10_rate_once_there_per_s": 2.6, "log10_rate_at_1_bar_per_s": -2.7, "its_range_over_the_methods": [-4.0, -2.6], "free_energy_of_reaction_eV": -0.46}}}}, {"cell": 3, "atoms_M_and_X": [22, 29], "chosen_for": "a low top", "outcome": "The path has one saddle.", "over_the_free_gas_and_the_bare_film_eV": {"before the top": {"r²SCAN+rVV10": -0.43, "r²SCAN": -0.18, "rev-vdW-DF2": -0.45, "PBE0-D3(BJ)": -0.46}, "top": {"r²SCAN+rVV10": 1.86, "r²SCAN": 2.14, "rev-vdW-DF2": 1.81, "PBE0-D3(BJ)": 1.92}, "products": {"r²SCAN+rVV10": -0.69, "r²SCAN": -0.65, "rev-vdW-DF2": -0.65, "PBE0-D3(BJ)": -0.68}}, "barrier_eV": {"r²SCAN+rVV10": 2.3, "r²SCAN": 2.32, "rev-vdW-DF2": 2.26, "PBE0-D3(BJ)": 2.39}, "r²SCAN+rVV10": {"zero-point_energies_to_add_eV": {"before the top": 0.05, "top": 0.02, "products": 0.07}, "top's_imaginary_wavenumber_with_the_rest_of_the_film_held_per_cm": 414, "bare_film": {"M's_neighbours_Å": "O 1.62, O 1.64, O 1.65, C 1.84", "X's_neighbours_Å": "H 1.09, H 1.10, H 1.10, Si 1.84", "angles_at_X_from_M_degrees": [111, 111, 112], "distances_Å": {"M–X": 1.84}, "Bader_charges": {"M": 3.14, "X": -0.73}, "gap_at_Γ_eV": {"r²SCAN+rVV10": 5.89, "PBE0-D3(BJ)": 7.6}}, "before the top": {"distances_Å": {"M–X": 1.84, "M–Y": 4.06, "Y–H": 1.35, "X–H": 3.34}, "Bader_charges": {"M": 3.14, "X": -0.74, "Y": 0.0, "H": 0.03}, "Y's_neighbours_Å": "H 1.34, H 1.35", "gap_at_Γ_eV": {"r²SCAN+rVV10": 5.36, "PBE0-D3(BJ)": 7.05}}, "top": {"distances_Å": {"M–X": 2.16, "M–Y": 2.66, "Y–H": 1.91, "X–H": 1.24}, "Bader_charges": {"M": 3.12, "X": -0.53, "Y": -0.49, "H": 0.13}, "gap_at_Γ_eV": {"r²SCAN+rVV10": 4.36, "PBE0-D3(BJ)": 5.95}}, "products": {"distances_Å": {"M–Y": 2.12}, "Bader_charges": {"M": 3.12, "Y": -0.69}, "Y's_neighbours_Å": "H 1.35, Si 2.12", "gap_at_Γ_eV": {"r²SCAN+rVV10": 5.28, "PBE0-D3(BJ)": 6.9}}, "atoms_about_M_at_the_top_Å": "Si(M) 0.00 0.00 0.00; O 1.16 -0.79 -0.79; O -1.09 -0.64 1.02; O -1.01 0.43 -1.25; H(H) 0.87 1.22 0.96; C(X) 0.48 2.10 0.17; H 0.80 2.13 -0.87; H -0.53 2.50 0.32; S(Y) 1.56 -0.10 2.15; Si -2.64 -0.23 1.40; H 0.54 0.04 3.00; H 1.18 2.73 0.74; O 3.26 0.77 -0.68; H 3.61 -1.75 1.05; H 2.30 1.93 4.00", "rates": {"25 °C": {"log10_prefactor_per_s": 12.0, "log10_rate_once_there_per_s": -26.8, "log10_rate_at_1_bar_per_s": -27.2, "its_range_over_the_methods": [-31.6, -26.4], "free_energy_of_reaction_eV": -0.57}, "400 °C": {"log10_prefactor_per_s": 11.6, "log10_rate_once_there_per_s": -5.6, "log10_rate_at_1_bar_per_s": -9.0, "its_range_over_the_methods": [-11.1, -8.6], "free_energy_of_reaction_eV": -0.51}, "900 °C": {"log10_prefactor_per_s": 11.5, "log10_rate_once_there_per_s": 1.6, "log10_rate_at_1_bar_per_s": -2.7, "its_range_over_the_methods": [-3.9, -2.5], "free_energy_of_reaction_eV": -0.42}}}}], "run_times": ["r²SCAN+rVV10 relaxation of the film alone, in VASP, 3 runs (143 atoms): 249 to 513 s each on 16 vCPUs (Intel Xeon).", "a search for the reaction's paths with the learned potential PET-MAD and D3(BJ), 3 runs (146 atoms): 3,278 to 3,904 s each on 8 vCPUs (Intel Xeon).", "r²SCAN+rVV10 search for the saddle and its two sides, in VASP, with the learned potential PET-MAD choosing the steps, 6 runs (146 atoms): 2,114 to 3,712 s each on 16 vCPUs (AMD EPYC, Intel Xeon).", "r²SCAN+rVV10 relaxation of the products, in VASP, with the learned potential PET-MAD choosing the steps, 12 runs (141 atoms): 172 to 1,259 s each on 16 vCPUs (AMD EPYC, Intel Xeon).", "single points in r²SCAN+rVV10, then rev-vdW-DF2, then r²SCAN, then PBE0-D3(BJ), in VASP, 23 runs (3 to 146 atoms): 166 to 1,629 s each on 16 vCPUs (AMD EPYC, Intel Xeon).", "r²SCAN+rVV10 vibrations of the reacting atoms, by finite differences, in VASP, 24 runs (141 to 146 atoms): 665 to 2,806 s each on 16 vCPUs (AMD EPYC, Intel Xeon).", "r²SCAN+rVV10 single points with no spin, opposed spins and as a triplet, in VASP, 12 runs (141 to 146 atoms): 363 to 955 s each on 16 vCPUs (AMD EPYC, Intel Xeon).", "r²SCAN+rVV10 relaxation of the film once the gas is taken out, in VASP, with the learned potential PET-MAD choosing the steps, 6 runs (143 atoms): 322 to 500 s each on 16 vCPUs (AMD EPYC, Intel Xeon).", "r²SCAN+rVV10 relaxation and vibrations of the free gas, in VASP, 2 runs (3 to 5 atoms): 383 to 632 s each on 16 vCPUs (AMD EPYC, Intel Xeon)."]}